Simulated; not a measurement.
{"formula": "K2VI4Br2", "space_group": "C2/m", "property": "effective masses", "method": {"name": "r²SCAN+U+rVV10 without spin–orbit coupling or phonons, as the bare bands' conductivity masses, averaged over each edge's carriers at 300 K", "program": "The DFT code and BoltzTraP2 26.3.1", "known_error": "We have no test on magnets, whose masses depend strongly on the functional and the U."}, "notes": ["A carrier's mass is the harmonic mean over directions.", "The distance to the next band is the least at one k-point, among the states within 0.1 eV of the edge.", "A density-of-states mass is that of one band with both spins which would hold as many carriers.", "Spin–orbit coupling on its heavy atoms can change the masses markedly.", "The moments are held in their order, which a real crystal may have lost at 300 K. Another order, even of nearly the same energy, can halve or double a heavy mass.", "These masses can depend strongly on the U, and with the same U two codes differed by a quarter in one of our tests. Real carriers in such a crystal may hop as small polarons, which are left out.", "The remaining notes are on the crystal's structure and ground state.", "The ground state's two gaps alone don't show whether spin–orbit coupling has inverted the bands.", "In our tests on five chlorides and bromides, the gap in r²SCAN with a U was up to 1.5 eV too narrow.", "r²SCAN+U+rVV10 can choose the wrong magnetic order, or give one to a crystal that really has none.", "A U can give moments to a compound with one d electron that really has none, as it does the metal SrVO₃, and VO₂, whose ions really pair."], "caution": "Some of these results are doubtful; see the notes after them.", "values": {"electron_mass_mₑ": 2.7, "electron_masses_by_direction_mₑ": {"at 7° from a": 2.2, "along b": 3.0, "at 7° from the normal to the ab plane": 3.2}, "electron_density_of_states_mass_mₑ": 4.4, "effective_density_of_conduction_states_at_300_K_per_cm3": 2.3e+20, "conduction_bottom_at": "Γ", "distance_to_the_next_conduction_band_of_its_spin_eV": 0.0, "distance_to_the_conduction_bottom_of_the_other_spin_eV": 1.05, "hole_mass_mₑ": 0.94, "hole_masses_by_direction_mₑ": {"along b": 0.59, "along c": 0.73, "normal to the bc plane": 7.2}, "hole_density_of_states_mass_mₑ": 1.3, "effective_density_of_valence_states_at_300_K_per_cm3": 3.6e+19, "valence_top_at": "Γ", "distance_to_the_next_valence_band_of_its_spin_eV": 0.14, "distance_to_the_valence_top_of_the_other_spin_eV": 0.01}, "structure": {"cell": {"a": 12.575, "b": 8.106, "c": 8.118, "beta": 130.73}, "sites": [["K", "4i", 0.2494, 0, 0.782], ["V", "2a", 0, 0, 0], ["I", "8j", 0.0266, 0.241, 0.2662], ["Br", "4i", 0.2502, 0, 0.215]], "relaxed_in": "r²SCAN+U+rVV10 (U = 1 eV on V)", "starting_structure": "a calculated one, made by putting other elements into a structure from the Materials Project or the Crystallography Open Database and relaxing it with the learned potential PET-OMat"}, "ground_state": {"method": "r²SCAN+U+rVV10", "program": "dft", "energy_above_hull_meV_per_atom": 84, "magnetic_order": "ferromagnetic", "kind_of_order_is_decided_in_this_method": false}, "notes_on_the_results": {"notes": ["The gap of these bands, 0.32 eV, is well under HSE06's, 1.08, but HSE06 can overstate the gaps of such compounds, so either may be the nearer.", "The real crystal may be a metal, without these band edges.", "The remaining notes are on the crystal's structure and ground state.", "The magnetic order is undecided, since the lowest states are too close to rank with confidence. The spins lie 7.4 Å or more apart and hardly couple, so they would be paramagnetic at all but the lowest temperatures."]}, "run_times": {"this_property": ["r²SCAN+U+rVV10 single point with band energies, 5 runs (9 atoms, 128 k-points, spin-polarised): from 29 s (bands at 55 k-points) to 56 s (bands at 288 k-points) on 16 vCPUs (Intel Xeon), summing to 3.8 min.", "BoltzTraP2, band interpolation and Boltzmann transport (9 atoms, 12 bands, 574 irreducible k-points): 7 s on 4 vCPUs (AMD EPYC).", "Together these used 61 vCPU-minutes."]}}